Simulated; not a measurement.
{"material": "amorphous Y₀.₉Ga₀.₁O₁.₅ on 4H-SiC", "family": "amorphous insulators on GaN and silicon carbide", "design": {"channel": "4H-SiC", "host": "Y", "guest": "Ga", "share": 0.1, "nitrogen": 0}, "what": "one periodic stack of amorphous Y₀.₉Ga₀.₁O₁.₅ and 4H-SiC(0001), with two interfaces", "formula": "Ga4Y34C120H24O69Si120", "method": "Quenched from the melt with the learned potential PET-MAD, and partly relaxed in r²SCAN with the channel's inner planes held. The barriers use this stack's line-up, HSE06 edges for the channel, and dielectric-dependent PBE0 edges for the vibrating glass. The channel is two mirrored halves, whose backs are capped with hydrogen and face each other across a gap.", "check_against_measurements": {"summary": "Barriers for holes were compared with 18 photoemission values from three groups, mostly of simple oxides on GaN. A change of insulator within one group's values was 0.63 eV off, against 1.03 eV for predicting no change, but among the metal oxides alone it was hardly better than predicting no change. Barriers for electrons failed the same check (1.6 eV off, no better than no change), and oxynitrides, the interface's own dipole and the other properties are unchecked.", "properties": {"barrier for holes": {"bar": "missed, with an error in a change of 0.63 eV, where 0.5 was allowed and predicting no change gives 1.03", "least_change_taken_as_resolved": "0.65 eV"}}, "failed": {"barrier for electrons": "an error in a change of 1.63 eV, against a bar of 0.50 and 1.60 for predicting no change"}}, "known_limit": "Against 12 measured cases on GaN and SiC, ten of this method's conduction edges were within about 0.8 eV, as often high as low. MgO's was about 3 eV too low, and that of an oxide of Al and Ti 1.5 eV too high. So a change in the barrier for electrons between insulators was no better than predicting none.", "caveats": ["By our own rule, a cell is partly crystallised if its cations' strongest Bragg peak is over half a perfect crystal's. Glassy ones have 0.15 to 0.4 of it, and some lie between.", "The hybrid's gaps of these glasses can miss those of real films by about 2 eV either way. Silica's is 9.9 eV against a measured 8.9 (Afanas'ev and Stesmans, 2000), and MgO's barriers on GaN are 2.3 eV for holes and 0.1 for electrons, against a measured 1.2 and 2.8 (Supardan and colleagues, 2019)."], "quench_ps": 13.8, "partly_crystallised": false, "strongest_bragg_peak_of_the_cations": 0.34, "barriers_ev": {"electrons": 0.283, "holes": 2.255}, "r2scan_gap_at_one_k_point_ev": 0.668, "largest_force_left_ev_angstrom": 0.318, "structure_from_learned_potential": {"lattice_angstrom": [[9.228, 5.328, 0.0], [-9.228, 5.328, 0.0], [0.0, 0.0, 45.464]], "sites_fractional": [["Si", 0.0014, 0.5012, 0.6029], ["Si", 0.1634, 0.8329, 0.6041], ["Si", 0.9978, 0.0004, 0.6025], ["Si", 0.1654, 0.3306, 0.6044], ["Si", 0.3321, 0.6666, 0.6049], ["Si", 0.331, 0.1674, 0.6034], ["Si", 0.4984, 0.4997, 0.605], ["Si", 0.6625, 0.835, 0.6025], ["Si", 0.4966, 0.0011, 0.6042], ["Si", 0.6636, 0.3328, 0.6029], ["Si", 0.8322, 0.67, 0.6011], ["Si", 0.8356, 0.1723, 0.6034], ["C", 0.1671, 0.668, 0.5897], ["C", 0.331, 0.0002, 0.5898], ["C", 0.1642, 0.1656, 0.5892], ["C", 0.3317, 0.4995, 0.5906], ["C", 0.4969, 0.8341, 0.5898], ["C", 0.4981, 0.334, 0.5894], ["C", 0.6637, 0.6677, 0.5892], ["C", 0.8315, 0.0016, 0.5894], ["C", 0.6651, 0.1667, 0.5896], ["C", 0.8326, 0.5011, 0.5895], ["C", 0.9992, 0.8352, 0.5887], ["C", 0.002, 0.3354, 0.589], ["Si", 0.1671, 0.6669, 0.5479], ["Si", 0.3331, 1.0, 0.548], ["Si", 0.1662, 0.1665, 0.5476], ["Si", 0.3328, 0.4999, 0.5484], ["Si", 0.4991, 0.8334, 0.5478], ["Si", 0.4995, 0.3335, 0.5478], ["Si", 0.6656, 0.6666, 0.5475], ["Si", 0.833, 0.0002, 0.5476], ["Si", 0.666, 0.1663, 0.5478], ["Si", 0.8332, 0.5, 0.5475], ["Si", 0.0003, 0.8339, 0.5472], ["Si", 0.0008, 0.3339, 0.5476], ["C", 0.1667, 0.5, 0.5337], ["C", 0.3333, 0.8333, 0.5337], ["C", 0.1667, 1.0, 0.5337], ["C", 0.3333, 0.3333, 0.5337], ["C", 0.5, 0.6667, 0.5337], ["C", 0.5, 0.1667, 0.5337], ["C", 0.6667, 0.5, 0.5337], ["C", 0.8333, 0.8333, 0.5337], ["C", 0.6667, 1.0, 0.5337], ["C", 0.8333, 0.3333, 0.5337], ["C", 0.0, 0.6667, 0.5337], ["C", 0.0, 0.1667, 0.5337], ["Si", 0.1667, 0.5, 0.492], ["Si", 0.3333, 0.8333, 0.492], ["Si", 0.1667, 1.0, 0.492], ["Si", 0.3333, 0.3333, 0.492], ["Si", 0.5, 0.6667, 0.492], ["Si", 0.5, 0.1667, 0.492], ["Si", 0.6667, 0.5, 0.492], ["Si", 0.8333, 0.8333, 0.492], ["Si", 0.6667, 1.0, 0.492], ["Si", 0.8333, 0.3333, 0.492], ["Si", 0.0, 0.6667, 0.492], ["Si", 0.0, 0.1667, 0.492], ["C", 0.1667, 0.6667, 0.4781], ["C", 0.3333, 0.0, 0.4781], ["C", 0.1667, 0.1667, 0.4781], ["C", 0.3333, 0.5, 0.4781], ["C", 0.5, 0.8333, 0.4781], ["C", 0.5, 0.3333, 0.4781], ["C", 0.6667, 0.6667, 0.4781], ["C", 0.8333, 0.0, 0.4781], ["C", 0.6667, 0.1667, 0.4781], ["C", 0.8333, 0.5, 0.4781], ["C", 0.0, 0.8333, 0.4781], ["C", 0.0, 0.3333, 0.4781], ["Si", 0.1667, 0.6667, 0.4366], ["Si", 0.3333, 0.0, 0.4366], ["Si", 0.1667, 0.1667, 0.4366], ["Si", 0.3333, 0.5, 0.4366], ["Si", 0.5, 0.8333, 0.4366], ["Si", 0.5, 0.3333, 0.4366], ["Si", 0.6667, 0.6667, 0.4366], ["Si", 0.8333, 0.0, 0.4366], ["Si", 0.6667, 0.1667, 0.4366], ["Si", 0.8333, 0.5, 0.4366], ["Si", 0.0, 0.8333, 0.4366], ["Si", 0.0, 0.3333, 0.4366], ["C", 1.0, 0.5, 0.4229], ["C", 0.1667, 0.8333, 0.4229], ["C", 0.0, 0.0, 0.4229], ["C", 0.1667, 0.3333, 0.4229], ["C", 0.3333, 0.6667, 0.4229], ["C", 0.3333, 0.1667, 0.4229], ["C", 0.5, 0.5, 0.4229], ["C", 0.6667, 0.8333, 0.4229], ["C", 0.5, 1.0, 0.4229], ["C", 0.6667, 0.3333, 0.4229], ["C", 0.8333, 0.6667, 0.4229], ["C", 0.8333, 0.1667, 0.4229], ["Si", 1.0, 0.5, 0.3812], ["Si", 0.1667, 0.8333, 0.3812], ["Si", 0.0, 0.0, 0.3812], ["Si", 0.1667, 0.3333, 0.3812], ["Si", 0.3333, 0.6667, 0.3812], ["Si", 0.3333, 0.1667, 0.3812], ["Si", 0.5, 0.5, 0.3812], ["Si", 0.6667, 0.8333, 0.3812], ["Si", 0.5, 1.0, 0.3812], ["Si", 0.6667, 0.3333, 0.3812], ["Si", 0.8333, 0.6667, 0.3812], ["Si", 0.8333, 0.1667, 0.3812], ["C", 0.1667, 0.6667, 0.3674], ["C", 0.3333, 0.0, 0.3674], ["C", 0.1667, 0.1667, 0.3674], ["C", 0.3333, 0.5, 0.3674], ["C", 0.5, 0.8333, 0.3674], ["C", 0.5, 0.3333, 0.3674], ["C", 0.6667, 0.6667, 0.3674], ["C", 0.8333, 0.0, 0.3674], ["C", 0.6667, 0.1667, 0.3674], ["C", 0.8333, 0.5, 0.3674], ["C", 0.0, 0.8333, 0.3674], ["C", 0.0, 0.3333, 0.3674], ["H", 0.1667, 0.6667, 0.3438], ["H", 0.3333, 0.0, 0.3438], ["H", 0.1667, 0.1667, 0.3438], ["H", 0.3333, 0.5, 0.3438], ["H", 0.5, 0.8333, 0.3438], ["H", 0.5, 0.3333, 0.3438], ["H", 0.6667, 0.6667, 0.3438], ["H", 0.8333, 0.0, 0.3438], ["H", 0.6667, 0.1667, 0.3438], ["H", 0.8333, 0.5, 0.3438], ["H", 0.0, 0.8333, 0.3438], ["H", 0.0, 0.3333, 0.3438], ["Si", 0.9997, 0.4979, 0.9999], ["Si", 0.1652, 0.8346, 0.9995], ["Si", 0.0031, 0.0035, 0.9979], ["Si", 0.1686, 0.3367, 0.9999], ["Si", 0.3278, 0.6679, 0.0005], ["Si", 0.3378, 0.1751, 0.9997], ["Si", 0.5035, 0.5079, 0.0012], ["Si", 0.6687, 0.8349, 0.9991], ["Si", 0.5014, 0.0013, 0.0026], ["Si", 0.6667, 0.3333, 0.9989], ["Si", 0.8373, 0.6711, 0.0007], ["Si", 0.836, 0.1685, 0.9992], ["C", 0.1631, 0.6682, 0.0145], ["C", 0.3339, 0.0032, 0.0132], ["C", 0.1681, 0.1682, 0.0134], ["C", 0.334, 0.5034, 0.0144], ["C", 0.5012, 0.8338, 0.0138], ["C", 0.5034, 0.3384, 0.014], ["C", 0.671, 0.6721, 0.0146], ["C", 0.8354, 0.0015, 0.0128], ["C", 0.6692, 0.169, 0.0139], ["C", 0.8326, 0.5001, 0.0134], ["C", 0.0023, 0.8386, 0.0141], ["C", 0.0001, 0.3332, 0.0143], ["Si", 0.1655, 0.6666, 0.0553], ["Si", 0.3332, 0.0003, 0.0552], ["Si", 0.1665, 0.1665, 0.0549], ["Si", 0.3331, 0.5003, 0.0554], ["Si", 0.5005, 0.8334, 0.0554], ["Si", 0.5007, 0.3343, 0.0553], ["Si", 0.6677, 0.668, 0.0555], ["Si", 0.8342, 0.0002, 0.0547], ["Si", 0.6672, 0.1671, 0.0554], ["Si", 0.8329, 0.4998, 0.0549], ["Si", 0.0005, 0.8346, 0.0552], ["Si", 1.0, 0.3332, 0.0552], ["C", 0.1667, 0.5, 0.0691], ["C", 0.3333, 0.8333, 0.0691], ["C", 0.1667, 1.0, 0.0691], ["C", 0.3333, 0.3333, 0.0691], ["C", 0.5, 0.6667, 0.0691], ["C", 0.5, 0.1667, 0.0691], ["C", 0.6667, 0.5, 0.0691], ["C", 0.8333, 0.8333, 0.0691], ["C", 0.6667, 1.0, 0.0691], ["C", 0.8333, 0.3333, 0.0691], ["C", 0.0, 0.6667, 0.0691], ["C", 0.0, 0.1667, 0.0691], ["Si", 0.1667, 0.5, 0.1108], ["Si", 0.3333, 0.8333, 0.1108], ["Si", 0.1667, 1.0, 0.1108], ["Si", 0.3333, 0.3333, 0.1108], ["Si", 0.5, 0.6667, 0.1108], ["Si", 0.5, 0.1667, 0.1108], ["Si", 0.6667, 0.5, 0.1108], ["Si", 0.8333, 0.8333, 0.1108], ["Si", 0.6667, 1.0, 0.1108], ["Si", 0.8333, 0.3333, 0.1108], ["Si", 0.0, 0.6667, 0.1108], ["Si", 0.0, 0.1667, 0.1108], ["C", 0.1667, 0.6667, 0.1246], ["C", 0.3333, 0.0, 0.1246], ["C", 0.1667, 0.1667, 0.1246], ["C", 0.3333, 0.5, 0.1246], ["C", 0.5, 0.8333, 0.1246], ["C", 0.5, 0.3333, 0.1246], ["C", 0.6667, 0.6667, 0.1246], ["C", 0.8333, 0.0, 0.1246], ["C", 0.6667, 0.1667, 0.1246], ["C", 0.8333, 0.5, 0.1246], ["C", 0.0, 0.8333, 0.1246], ["C", 0.0, 0.3333, 0.1246], ["Si", 0.1667, 0.6667, 0.1662], ["Si", 0.3333, 0.0, 0.1662], ["Si", 0.1667, 0.1667, 0.1662], ["Si", 0.3333, 0.5, 0.1662], ["Si", 0.5, 0.8333, 0.1662], ["Si", 0.5, 0.3333, 0.1662], ["Si", 0.6667, 0.6667, 0.1662], ["Si", 0.8333, 0.0, 0.1662], ["Si", 0.6667, 0.1667, 0.1662], ["Si", 0.8333, 0.5, 0.1662], ["Si", 0.0, 0.8333, 0.1662], ["Si", 0.0, 0.3333, 0.1662], ["C", 1.0, 0.5, 0.1799], ["C", 0.1667, 0.8333, 0.1799], ["C", 0.0, 0.0, 0.1799], ["C", 0.1667, 0.3333, 0.1799], ["C", 0.3333, 0.6667, 0.1799], ["C", 0.3333, 0.1667, 0.1799], ["C", 0.5, 0.5, 0.1799], ["C", 0.6667, 0.8333, 0.1799], ["C", 0.5, 1.0, 0.1799], ["C", 0.6667, 0.3333, 0.1799], ["C", 0.8333, 0.6667, 0.1799], ["C", 0.8333, 0.1667, 0.1799], ["Si", 1.0, 0.5, 0.2215], ["Si", 0.1667, 0.8333, 0.2215], ["Si", 0.0, 0.0, 0.2215], ["Si", 0.1667, 0.3333, 0.2215], ["Si", 0.3333, 0.6667, 0.2215], ["Si", 0.3333, 0.1667, 0.2215], ["Si", 0.5, 0.5, 0.2215], ["Si", 0.6667, 0.8333, 0.2215], ["Si", 0.5, 1.0, 0.2215], ["Si", 0.6667, 0.3333, 0.2215], ["Si", 0.8333, 0.6667, 0.2215], ["Si", 0.8333, 0.1667, 0.2215], ["C", 0.1667, 0.6667, 0.2354], ["C", 0.3333, 0.0, 0.2354], ["C", 0.1667, 0.1667, 0.2354], ["C", 0.3333, 0.5, 0.2354], ["C", 0.5, 0.8333, 0.2354], ["C", 0.5, 0.3333, 0.2354], ["C", 0.6667, 0.6667, 0.2354], ["C", 0.8333, 0.0, 0.2354], ["C", 0.6667, 0.1667, 0.2354], ["C", 0.8333, 0.5, 0.2354], ["C", 0.0, 0.8333, 0.2354], ["C", 0.0, 0.3333, 0.2354], ["H", 0.1667, 0.6667, 0.2589], ["H", 0.3333, 0.0, 0.2589], ["H", 0.1667, 0.1667, 0.2589], ["H", 0.3333, 0.5, 0.2589], ["H", 0.5, 0.8333, 0.2589], ["H", 0.5, 0.3333, 0.2589], ["H", 0.6667, 0.6667, 0.2589], ["H", 0.8333, 0.0, 0.2589], ["H", 0.6667, 0.1667, 0.2589], ["H", 0.8333, 0.5, 0.2589], ["H", 0.0, 0.8333, 0.2589], ["H", 0.0, 0.3333, 0.2589], ["O", 0.9966, 0.4911, 0.9646], ["Y", 0.1601, 0.1371, 0.6729], ["O", 0.6663, 0.8285, 0.9629], ["O", 0.3197, 0.3341, 0.6955], ["O", 0.6486, 0.489, 0.6927], ["O", 0.779, 0.3425, 0.8666], ["O", 0.3199, 0.6763, 0.9658], ["Y", 0.095, 0.4054, 0.7919], ["Ga", 0.885, 0.2536, 0.8715], ["O", 0.8357, 0.6836, 0.6379], ["Y", 0.3768, 0.0215, 0.8083], ["Y", 0.8064, 0.2647, 0.7297], ["Y", 0.4195, 0.3739, 0.8093], ["O", 0.0044, 0.0057, 0.9611], ["O", 0.8739, 0.108, 0.8467], ["O", 0.509, 0.4297, 0.8586], ["O", 0.0278, 0.5845, 0.7916], ["O", 0.8519, 0.6241, 0.8302], ["O", 0.6226, 0.5375, 0.787], ["O", 0.9985, 0.4987, 0.639], ["O", 0.7817, 0.5788, 0.9131], ["Y", 0.7953, 0.7705, 0.7994], ["O", 0.8509, 0.7745, 0.7538], ["Y", 0.2828, 0.4396, 0.7332], ["O", 0.516, 0.5261, 0.9659], ["O", 0.8299, 0.1639, 0.9634], ["O", 0.0974, 0.0419, 0.728], ["Y", 0.4594, 0.6731, 0.9334], ["Y", 0.4582, 0.8162, 0.7404], ["O", 0.2442, 0.5657, 0.6987], ["Y", 0.3075, 0.8335, 0.6712], ["O", 0.5054, 0.6316, 0.7297], ["Y", 0.6818, 0.0503, 0.6705], ["O", 0.164, 0.3344, 0.9649], ["O", 0.0366, 0.8905, 0.8135], ["O", 0.9151, 0.1648, 0.6981], ["O", 0.4672, 0.1655, 0.91], ["Y", 0.0231, 0.2229, 0.9301], ["Y", 0.0702, 0.5965, 0.7391], ["Y", 0.1233, 0.0751, 0.7788], ["Y", 0.5532, 0.2376, 0.8627], ["O", 0.1562, 0.8277, 0.6396], ["O", 0.8452, 0.1837, 0.6389], ["O", 0.5506, 0.252, 0.8132], ["O", 0.3103, 0.0524, 0.6904], ["O", 0.1097, 0.1053, 0.9025], ["O", 0.8648, 0.8574, 0.8745], ["O", 0.6467, 0.2049, 0.6952], ["Y", 0.7721, 0.4296, 0.7977], ["O", 0.4836, 0.9127, 0.7889], ["O", 0.4967, 0.896, 0.9142], ["Y", 0.6826, 0.577, 0.7361], ["O", 0.6557, 0.3142, 0.9631], ["O", 0.0695, 0.3592, 0.8878], ["O", 0.5088, 0.0141, 0.8525], ["Y", 0.9962, 0.6391, 0.9347], ["Y", 0.8217, 0.8167, 0.9312], ["Ga", 0.8248, 0.8334, 0.6552], ["Y", 0.6297, 0.1069, 0.935], ["O", 0.6651, 0.8377, 0.6396], ["O", 0.3491, 0.1876, 0.964], ["O", 0.1591, 0.314, 0.6404], ["O", 0.2571, 0.15, 0.8281], ["Y", 0.303, 0.4547, 0.8727], ["O", 0.663, 0.336, 0.6389], ["O", 0.7947, 0.1164, 0.9039], ["Y", 0.0582, 0.3898, 0.6724], ["O", 0.0492, 0.3828, 0.7456], ["O", 0.1583, 0.8393, 0.9639], ["O", 0.4929, 0.9992, 0.6406], ["O", 0.3374, 0.6721, 0.6413], ["O", 0.6386, 0.816, 0.8251], ["Y", 0.4755, 0.6299, 0.6759], ["O", 0.3819, 0.4536, 0.9151], ["O", 0.9888, 0.9912, 0.6397], ["O", 0.8521, 0.6844, 0.965], ["Y", 0.8261, 0.5116, 0.6654], ["O", 0.638, 0.7345, 0.9026], ["Y", 0.3306, 0.8485, 0.8799], ["Y", 0.0438, 0.0411, 0.8556], ["O", 0.2408, 0.3095, 0.7759], ["O", 0.7952, 0.4509, 0.7507], ["Y", 0.6655, 0.9098, 0.8725], ["O", 0.5034, 0.504, 0.6407], ["Y", 0.3941, 0.7136, 0.816], ["Y", 0.5261, 0.3832, 0.9336], ["O", 0.2413, 0.8141, 0.7242], ["O", 0.5053, 0.8512, 0.6927], ["Y", 0.8613, 0.9666, 0.7293], ["O", 0.7761, 0.8119, 0.6932], ["O", 0.3016, 0.0391, 0.7656], ["O", 0.8967, 0.0111, 0.7837], ["O", 0.1439, 0.821, 0.905], ["Ga", 0.2429, 0.9897, 0.7271], ["Y", 0.7294, 0.62, 0.8704], ["Y", 0.2208, 0.0255, 0.9306], ["O", 0.2836, 0.4738, 0.8245], ["Ga", 0.0491, 0.7239, 0.8181], ["O", 0.6952, 0.0226, 0.7466], ["Y", 0.7259, 0.0476, 0.7977], ["Y", 0.4957, 0.2742, 0.6747], ["O", 0.3889, 0.6874, 0.8691], ["O", 0.235, 0.7963, 0.8326], ["O", 0.853, 0.2777, 0.7954], ["O", 0.3254, 0.1724, 0.6392], ["O", 0.944, 0.4787, 0.7001], ["O", 0.2905, 0.6206, 0.7698]]}, "structure_after_r2scan": {"lattice_angstrom": [[9.228, 5.328, 0.0], [-9.228, 5.328, 0.0], [0.0, 0.0, 45.464]], "sites_fractional": [["Si", 0.9987, 0.4994, 0.6034], ["Si", 0.1633, 0.8313, 0.6035], ["Si", 0.998, 0.9985, 0.6013], ["Si", 0.1662, 0.3301, 0.6043], ["Si", 0.3306, 0.663, 0.6042], ["Si", 0.332, 0.1655, 0.6029], ["Si", 0.4998, 0.4991, 0.6036], ["Si", 0.665, 0.8323, 0.6016], ["Si", 0.4967, 0.9987, 0.6039], ["Si", 0.6654, 0.333, 0.6031], ["Si", 0.8325, 0.6664, 0.5993], ["Si", 0.8334, 0.1685, 0.603], ["C", 0.1656, 0.6654, 0.5897], ["C", 0.3316, 0.9985, 0.5895], ["C", 0.1653, 0.1651, 0.5892], ["C", 0.3317, 0.4977, 0.59], ["C", 0.4975, 0.8318, 0.5899], ["C", 0.499, 0.3323, 0.5893], ["C", 0.6646, 0.6661, 0.5881], ["C", 0.8319, 0.0004, 0.5888], ["C", 0.6647, 0.1653, 0.5897], ["C", 0.8325, 0.4985, 0.5887], ["C", 0.9999, 0.8337, 0.5879], ["C", 0.001, 0.3336, 0.5896], ["Si", 0.1665, 0.6662, 0.548], ["Si", 0.3332, 0.9997, 0.5479], ["Si", 0.1665, 0.1666, 0.5476], ["Si", 0.3326, 0.4993, 0.5481], ["Si", 0.4992, 0.8329, 0.5479], ["Si", 0.4997, 0.333, 0.5478], ["Si", 0.6656, 0.6663, 0.547], ["Si", 0.8331, 0.0003, 0.5473], ["Si", 0.6659, 0.1662, 0.5479], ["Si", 0.8332, 0.4992, 0.5473], ["Si", 0.0007, 0.8338, 0.5469], ["Si", 0.0006, 0.3337, 0.5479], ["C", 0.1667, 0.5, 0.5337], ["C", 0.3333, 0.8333, 0.5337], ["C", 0.1667, 1.0, 0.5337], ["C", 0.3333, 0.3333, 0.5337], ["C", 0.5, 0.6667, 0.5337], ["C", 0.5, 0.1667, 0.5337], ["C", 0.6667, 0.5, 0.5337], ["C", 0.8333, 0.8333, 0.5337], ["C", 0.6667, 1.0, 0.5337], ["C", 0.8333, 0.3333, 0.5337], ["C", 0.0, 0.6667, 0.5337], ["C", 0.0, 0.1667, 0.5337], ["Si", 0.1667, 0.5, 0.492], ["Si", 0.3333, 0.8333, 0.492], ["Si", 0.1667, 1.0, 0.492], ["Si", 0.3333, 0.3333, 0.492], ["Si", 0.5, 0.6667, 0.492], ["Si", 0.5, 0.1667, 0.492], ["Si", 0.6667, 0.5, 0.492], ["Si", 0.8333, 0.8333, 0.492], ["Si", 0.6667, 1.0, 0.492], ["Si", 0.8333, 0.3333, 0.492], ["Si", 0.0, 0.6667, 0.492], ["Si", 0.0, 0.1667, 0.492], ["C", 0.1667, 0.6667, 0.4781], ["C", 0.3333, 0.0, 0.4781], ["C", 0.1667, 0.1667, 0.4781], ["C", 0.3333, 0.5, 0.4781], ["C", 0.5, 0.8333, 0.4781], ["C", 0.5, 0.3333, 0.4781], ["C", 0.6667, 0.6667, 0.4781], ["C", 0.8333, 0.0, 0.4781], ["C", 0.6667, 0.1667, 0.4781], ["C", 0.8333, 0.5, 0.4781], ["C", 0.0, 0.8333, 0.4781], ["C", 0.0, 0.3333, 0.4781], ["Si", 0.1667, 0.6667, 0.4366], ["Si", 0.3333, 0.0, 0.4366], ["Si", 0.1667, 0.1667, 0.4366], ["Si", 0.3333, 0.5, 0.4366], ["Si", 0.5, 0.8333, 0.4366], ["Si", 0.5, 0.3333, 0.4366], ["Si", 0.6667, 0.6667, 0.4366], ["Si", 0.8333, 0.0, 0.4366], ["Si", 0.6667, 0.1667, 0.4366], ["Si", 0.8333, 0.5, 0.4366], ["Si", 0.0, 0.8333, 0.4366], ["Si", 0.0, 0.3333, 0.4366], ["C", 1.0, 0.5, 0.4229], ["C", 0.1667, 0.8333, 0.4229], ["C", 0.0, 0.0, 0.4229], ["C", 0.1667, 0.3333, 0.4229], ["C", 0.3333, 0.6667, 0.4229], ["C", 0.3333, 0.1667, 0.4229], ["C", 0.5, 0.5, 0.4229], ["C", 0.6667, 0.8333, 0.4229], ["C", 0.5, 1.0, 0.4229], ["C", 0.6667, 0.3333, 0.4229], ["C", 0.8333, 0.6667, 0.4229], ["C", 0.8333, 0.1667, 0.4229], ["Si", 1.0, 0.5, 0.3812], ["Si", 0.1667, 0.8333, 0.3812], ["Si", 0.0, 0.0, 0.3812], ["Si", 0.1667, 0.3333, 0.3812], ["Si", 0.3333, 0.6667, 0.3812], ["Si", 0.3333, 0.1667, 0.3812], ["Si", 0.5, 0.5, 0.3812], ["Si", 0.6667, 0.8333, 0.3812], ["Si", 0.5, 1.0, 0.3812], ["Si", 0.6667, 0.3333, 0.3812], ["Si", 0.8333, 0.6667, 0.3812], ["Si", 0.8333, 0.1667, 0.3812], ["C", 0.1667, 0.6667, 0.3674], ["C", 0.3333, 0.0, 0.3674], ["C", 0.1667, 0.1667, 0.3674], ["C", 0.3333, 0.5, 0.3674], ["C", 0.5, 0.8333, 0.3674], ["C", 0.5, 0.3333, 0.3674], ["C", 0.6667, 0.6667, 0.3674], ["C", 0.8333, 0.0, 0.3674], ["C", 0.6667, 0.1667, 0.3674], ["C", 0.8333, 0.5, 0.3674], ["C", 0.0, 0.8333, 0.3674], ["C", 0.0, 0.3333, 0.3674], ["H", 0.1667, 0.6667, 0.3438], ["H", 0.3333, 0.0, 0.3438], ["H", 0.1667, 0.1667, 0.3438], ["H", 0.3333, 0.5, 0.3438], ["H", 0.5, 0.8333, 0.3438], ["H", 0.5, 0.3333, 0.3438], ["H", 0.6667, 0.6667, 0.3438], ["H", 0.8333, 0.0, 0.3438], ["H", 0.6667, 0.1667, 0.3438], ["H", 0.8333, 0.5, 0.3438], ["H", 0.0, 0.8333, 0.3438], ["H", 0.0, 0.3333, 0.3438], ["Si", 0.0, 0.4964, 0.999], ["Si", 0.1623, 0.8286, 0.9993], ["Si", 0.0037, 0.0035, 0.9992], ["Si", 0.1706, 0.3374, 0.0001], ["Si", 0.3293, 0.6664, 0.9997], ["Si", 0.3347, 0.1714, 0.9992], ["Si", 0.5037, 0.5036, 0.0004], ["Si", 0.6684, 0.8362, 0.999], ["Si", 0.4995, 0.9996, 0.009], ["Si", 0.6648, 0.3281, 0.9986], ["Si", 0.8348, 0.6717, 0.9985], ["Si", 0.8384, 0.1668, 0.9988], ["C", 0.1641, 0.6653, 0.0139], ["C", 0.3314, 0.9999, 0.013], ["C", 0.1688, 0.1683, 0.0137], ["C", 0.3363, 0.5033, 0.014], ["C", 0.5004, 0.8327, 0.0139], ["C", 0.5018, 0.3341, 0.0135], ["C", 0.6695, 0.6711, 0.0135], ["C", 0.8351, 0.0005, 0.0131], ["C", 0.67, 0.1659, 0.0139], ["C", 0.8317, 0.4998, 0.0118], ["C", 0.0008, 0.8354, 0.0135], ["C", 0.0004, 0.3324, 0.0138], ["Si", 0.1652, 0.6655, 0.0551], ["Si", 0.3319, 0.9998, 0.056], ["Si", 0.1669, 0.1672, 0.0551], ["Si", 0.3333, 0.5002, 0.0552], ["Si", 0.5003, 0.8325, 0.0562], ["Si", 0.5002, 0.3341, 0.055], ["Si", 0.668, 0.6679, 0.055], ["Si", 0.8343, 0.0, 0.0549], ["Si", 0.6682, 0.1672, 0.0562], ["Si", 0.8327, 0.5005, 0.0543], ["Si", 0.9995, 0.8332, 0.055], ["Si", 0.0002, 0.333, 0.0551], ["C", 0.1667, 0.5, 0.0691], ["C", 0.3333, 0.8333, 0.0691], ["C", 0.1667, 1.0, 0.0691], ["C", 0.3333, 0.3333, 0.0691], ["C", 0.5, 0.6667, 0.0691], ["C", 0.5, 0.1667, 0.0691], ["C", 0.6667, 0.5, 0.0691], ["C", 0.8333, 0.8333, 0.0691], ["C", 0.6667, 1.0, 0.0691], ["C", 0.8333, 0.3333, 0.0691], ["C", 0.0, 0.6667, 0.0691], ["C", 0.0, 0.1667, 0.0691], ["Si", 0.1667, 0.5, 0.1108], ["Si", 0.3333, 0.8333, 0.1108], ["Si", 0.1667, 1.0, 0.1108], ["Si", 0.3333, 0.3333, 0.1108], ["Si", 0.5, 0.6667, 0.1108], ["Si", 0.5, 0.1667, 0.1108], ["Si", 0.6667, 0.5, 0.1108], ["Si", 0.8333, 0.8333, 0.1108], ["Si", 0.6667, 1.0, 0.1108], ["Si", 0.8333, 0.3333, 0.1108], ["Si", 0.0, 0.6667, 0.1108], ["Si", 0.0, 0.1667, 0.1108], ["C", 0.1667, 0.6667, 0.1246], ["C", 0.3333, 0.0, 0.1246], ["C", 0.1667, 0.1667, 0.1246], ["C", 0.3333, 0.5, 0.1246], ["C", 0.5, 0.8333, 0.1246], ["C", 0.5, 0.3333, 0.1246], ["C", 0.6667, 0.6667, 0.1246], ["C", 0.8333, 0.0, 0.1246], ["C", 0.6667, 0.1667, 0.1246], ["C", 0.8333, 0.5, 0.1246], ["C", 0.0, 0.8333, 0.1246], ["C", 0.0, 0.3333, 0.1246], ["Si", 0.1667, 0.6667, 0.1662], ["Si", 0.3333, 0.0, 0.1662], ["Si", 0.1667, 0.1667, 0.1662], ["Si", 0.3333, 0.5, 0.1662], ["Si", 0.5, 0.8333, 0.1662], ["Si", 0.5, 0.3333, 0.1662], ["Si", 0.6667, 0.6667, 0.1662], ["Si", 0.8333, 0.0, 0.1662], ["Si", 0.6667, 0.1667, 0.1662], ["Si", 0.8333, 0.5, 0.1662], ["Si", 0.0, 0.8333, 0.1662], ["Si", 0.0, 0.3333, 0.1662], ["C", 1.0, 0.5, 0.1799], ["C", 0.1667, 0.8333, 0.1799], ["C", 0.0, 0.0, 0.1799], ["C", 0.1667, 0.3333, 0.1799], ["C", 0.3333, 0.6667, 0.1799], ["C", 0.3333, 0.1667, 0.1799], ["C", 0.5, 0.5, 0.1799], ["C", 0.6667, 0.8333, 0.1799], ["C", 0.5, 1.0, 0.1799], ["C", 0.6667, 0.3333, 0.1799], ["C", 0.8333, 0.6667, 0.1799], ["C", 0.8333, 0.1667, 0.1799], ["Si", 1.0, 0.5, 0.2215], ["Si", 0.1667, 0.8333, 0.2215], ["Si", 0.0, 0.0, 0.2215], ["Si", 0.1667, 0.3333, 0.2215], ["Si", 0.3333, 0.6667, 0.2215], ["Si", 0.3333, 0.1667, 0.2215], ["Si", 0.5, 0.5, 0.2215], ["Si", 0.6667, 0.8333, 0.2215], ["Si", 0.5, 1.0, 0.2215], ["Si", 0.6667, 0.3333, 0.2215], ["Si", 0.8333, 0.6667, 0.2215], ["Si", 0.8333, 0.1667, 0.2215], ["C", 0.1667, 0.6667, 0.2354], ["C", 0.3333, 0.0, 0.2354], ["C", 0.1667, 0.1667, 0.2354], ["C", 0.3333, 0.5, 0.2354], ["C", 0.5, 0.8333, 0.2354], ["C", 0.5, 0.3333, 0.2354], ["C", 0.6667, 0.6667, 0.2354], ["C", 0.8333, 0.0, 0.2354], ["C", 0.6667, 0.1667, 0.2354], ["C", 0.8333, 0.5, 0.2354], ["C", 0.0, 0.8333, 0.2354], ["C", 0.0, 0.3333, 0.2354], ["H", 0.1667, 0.6667, 0.2589], ["H", 0.3333, 0.0, 0.2589], ["H", 0.1667, 0.1667, 0.2589], ["H", 0.3333, 0.5, 0.2589], ["H", 0.5, 0.8333, 0.2589], ["H", 0.5, 0.3333, 0.2589], ["H", 0.6667, 0.6667, 0.2589], ["H", 0.8333, 0.0, 0.2589], ["H", 0.6667, 0.1667, 0.2589], ["H", 0.8333, 0.5, 0.2589], ["H", 0.0, 0.8333, 0.2589], ["H", 0.0, 0.3333, 0.2589], ["O", 0.9991, 0.489, 0.9635], ["Y", 0.1607, 0.1178, 0.6718], ["O", 0.6615, 0.8408, 0.9625], ["O", 0.3158, 0.313, 0.6941], ["O", 0.6321, 0.4474, 0.6939], ["O", 0.7582, 0.2656, 0.8708], ["O", 0.3358, 0.6811, 0.9648], ["Y", 0.0729, 0.3597, 0.7912], ["Ga", 0.8775, 0.1927, 0.8734], ["O", 0.8357, 0.6754, 0.6354], ["Y", 0.3547, 0.9723, 0.8091], ["Y", 0.785, 0.2189, 0.7308], ["Y", 0.401, 0.3276, 0.8099], ["O", 0.0069, 0.0114, 0.9627], ["O", 0.8593, 0.0578, 0.846], ["O", 0.4938, 0.3862, 0.8586], ["O", 0.0029, 0.5347, 0.7882], ["O", 0.8385, 0.5675, 0.8315], ["O", 0.6033, 0.4952, 0.7896], ["O", 0.9882, 0.4935, 0.6396], ["O", 0.751, 0.4924, 0.9117], ["Y", 0.7841, 0.7259, 0.8013], ["O", 0.822, 0.7211, 0.7544], ["Y", 0.2619, 0.3924, 0.7334], ["O", 0.519, 0.5117, 0.9648], ["O", 0.8342, 0.1599, 0.9626], ["O", 0.0887, 0.008, 0.7297], ["Y", 0.4566, 0.6376, 0.9337], ["Y", 0.4492, 0.777, 0.7384], ["O", 0.21, 0.5161, 0.7], ["Y", 0.3071, 0.8231, 0.6695], ["O", 0.4843, 0.5882, 0.7287], ["Y", 0.6761, 0.0129, 0.6699], ["O", 0.1749, 0.3417, 0.965], ["O", 0.0324, 0.8387, 0.8116], ["O", 0.8954, 0.1178, 0.6963], ["O", 0.4554, 0.1229, 0.911], ["Y", 0.0375, 0.2101, 0.9325], ["Y", 0.0755, 0.5591, 0.7357], ["Y", 0.1097, 0.0332, 0.7798], ["Y", 0.5392, 0.1907, 0.864], ["O", 0.1576, 0.8279, 0.6391], ["O", 0.8368, 0.1734, 0.6389], ["O", 0.5285, 0.2037, 0.8149], ["O", 0.3001, 0.027, 0.6904], ["O", 0.0623, 0.0318, 0.9052], ["O", 0.8328, 0.8002, 0.864], ["O", 0.6272, 0.1507, 0.696], ["Y", 0.7468, 0.3767, 0.7975], ["O", 0.4629, 0.8706, 0.7875], ["O", 0.495, 0.8603, 0.9116], ["Y", 0.6508, 0.5215, 0.7382], ["O", 0.6483, 0.2901, 0.9636], ["O", 0.0643, 0.3068, 0.8869], ["O", 0.4798, 0.9666, 0.8522], ["Y", 0.9662, 0.6169, 0.9342], ["Y", 0.8301, 0.8568, 0.9309], ["Ga", 0.8299, 0.8242, 0.6537], ["Y", 0.6314, 0.0655, 0.933], ["O", 0.675, 0.8363, 0.6386], ["O", 0.3378, 0.1695, 0.9633], ["O", 0.1621, 0.3172, 0.6407], ["O", 0.2325, 0.1048, 0.8284], ["Y", 0.2978, 0.4171, 0.8717], ["O", 0.67, 0.3401, 0.6392], ["O", 0.7964, 0.0485, 0.9065], ["Y", 0.0143, 0.346, 0.6701], ["O", 0.0278, 0.334, 0.7451], ["O", 0.1536, 0.8269, 0.9636], ["O", 0.4926, 0.9947, 0.6405], ["O", 0.3301, 0.6616, 0.6404], ["O", 0.6168, 0.7742, 0.8217], ["Y", 0.4233, 0.5678, 0.6749], ["O", 0.366, 0.4122, 0.915], ["O", 0.9889, 0.9886, 0.6382], ["O", 0.8443, 0.6914, 0.9621], ["Y", 0.8223, 0.5216, 0.668], ["O", 0.6472, 0.7015, 0.9048], ["Y", 0.3143, 0.7986, 0.8798], ["Y", 0.0271, 0.9911, 0.8558], ["O", 0.2252, 0.268, 0.7759], ["O", 0.7253, 0.367, 0.7516], ["Y", 0.6453, 0.852, 0.8696], ["O", 0.5073, 0.5051, 0.639], ["Y", 0.3765, 0.6674, 0.8133], ["Y", 0.5231, 0.3524, 0.934], ["O", 0.237, 0.7854, 0.7222], ["O", 0.4939, 0.808, 0.6909], ["Y", 0.8524, 0.9177, 0.7289], ["O", 0.8233, 0.7787, 0.6915], ["O", 0.2956, 0.009, 0.7658], ["O", 0.8825, 0.9621, 0.784], ["O", 0.1294, 0.7865, 0.9035], ["Ga", 0.2372, 0.96, 0.7274], ["Y", 0.7144, 0.569, 0.872], ["Y", 0.2188, 0.9956, 0.9305], ["O", 0.2639, 0.4305, 0.824], ["Ga", 0.0317, 0.6665, 0.8175], ["O", 0.682, 0.9712, 0.7458], ["Y", 0.7072, 0.9972, 0.7959], ["Y", 0.5004, 0.2368, 0.6741], ["O", 0.393, 0.6506, 0.8683], ["O", 0.2173, 0.7363, 0.8324], ["O", 0.8318, 0.2281, 0.794], ["O", 0.3278, 0.1661, 0.6388], ["O", 0.9175, 0.442, 0.7013], ["O", 0.2714, 0.5761, 0.7678]]}, "definitions": "The barrier for holes is the channel's valence edge less the insulator's, and that for electrons is the insulator's conduction edge less the channel's. By our own rule, the glass's valence edge passes over one filled level for every 20 anions, which in oxides usually puts it 0.2 to 0.7 eV under the highest, and with nitrogen can put it further. Its conduction edge passes over up to as many empty levels that are spread over fewer than ten atoms.", "run_times": ["r²SCAN and HSE06 on the channel's crystal (8 atoms): 8 s on 16 vCPUs (Intel Xeon).", "melt, quench and vibrations of the glass with PET-MAD, 6 runs (100 atoms): 735 to 2,559 s each on 4 vCPUs (AMD EPYC, Intel Xeon).", "r²SCAN relaxation of the glass in the DFT code, 6 runs (100 atoms): 115 to 402 s each on 16 vCPUs (AMD EPYC, Intel Xeon).", "levels of the glass in the DFT code, once with HSE06 and twice with dielectric-dependent PBE0, 6 runs (100 atoms): 218 to 368 s each on 16 vCPUs (AMD EPYC).", "melt and quench of the insulator on the channel with PET-MAD, 10 runs (275 atoms): 762 to 2,189 s each on 16 vCPUs (AMD EPYC, Intel Xeon).", "r²SCAN relaxation of the stack in the DFT code, 10 runs (371 atoms): 197 to 675 s each on 16 vCPUs (AMD EPYC, Intel Xeon)."]}